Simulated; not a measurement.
{"material": "amorphous Ge₃₄As₂₆Se₃₁Te₉", "family": "infrared chalcogenide glasses", "design": {"base": "Ge", "second": "Se", "second_percent": 31, "third": "As", "third_percent": 26, "fourth": "Te", "fourth_percent": 9}, "nominal_atomic_percent": {"As": 26.0, "Ge": 34.0, "Se": 31.0, "Te": 9.0}, "method": "One cell of this glass, which learned potentials quenched from the melt and DFT then relaxed. One cell's values scatter about the glass's. The melts were cooled under a load, which was chosen to bring six trial glasses near their measured densities. So fast a quench leaves more disorder than a real glass has, and the composition may really crystallise or unmix. VASP then calculated the cells in r²SCAN+rVV10 at one k-point, without spin. A cell counts as relaxed if no force is over 0.15 eV/Å. A learned potential proposes how the ions follow a strain or a field, and directions in which it slides are pinned. That can leave one cell's modulus a fifth too high. The moduli are Voigt's averages, an upper bound. Neighbours are counted within 0.4 Å of the sum of their covalent radii but not across four-membered rings, and their means are over the atoms. The mean bond length averages each kind of bond's median. The formation energy is from the elements' crystals and molecules, whose runs had their own cutoff and k-meshes, with no correction. The electrons' responses are plain r²SCAN's. The spectrum is of independent electrons on a finer mesh, with the empty bands raised by HSE06's shift. Tauc's line is fitted where α is 100,000 to 400,000 per cm. The index is at 1550 nm, from that spectrum alone. The index leaves out the defects' absorption, below the Tauc gap or under 0.25 eV in r²SCAN. A nearly gapless cell's index can be a fifth from the others'.", "check_against_measurements": {"summary": "Against measurements on chalcogenide films and glasses, this method's mean error, and its root-mean-square error in a change, were: density 3% low and 4% (32 cases, and 1 with no value); Young's modulus 14% low and 20% (32 cases); index 7% high and 11% (18 cases); dielectric constant κ 4% high and 24% (8 cases, and 2 with no value); Tauc gap 22% low and 29% (27 cases). Over amorphous materials of all sorts, they were 1% high and 2% for 50 bond lengths, and 1% high and 13% for 53 coordination numbers. Between like materials the Tauc gap did no better than predicting no change. There were too few cases to judge dielectric constant κ. No formation energy or thermal conductivity was compared.", "properties": {"density": {"bar": "met", "least_change_taken_as_resolved": "10%"}, "Young's modulus": {"bar": "missed, with an error in a change of 20%, against a bar of 13% and 44% for predicting no change", "least_change_taken_as_resolved": "22%"}, "refractive index": {"bar": "missed, with an error in a change of 11%, against a bar of 3.5% and 22% for predicting no change", "least_change_taken_as_resolved": "13%"}, "mean bond length": {"bar": "missed, with an error in a change of 2.7% among films, against a bar of 2% and 22% for predicting no change", "least_change_taken_as_resolved": "4%"}, "mean coordination number": {"bar": "missed, with an error in a change of 13% (15% among films), against a bar of 10% and 69% for predicting no change", "least_change_taken_as_resolved": "17%"}}, "failed": {"Tauc gap, between like materials": "an error in a change of 29%, against a bar of 9% and 24% for predicting no change"}}, "doubts": ["Its gap in r²SCAN is under 0.25 eV on the spectrum's finer mesh, and defect levels often inflate such a cell's ε∞, which here is 12.4."], "atoms_in_the_cell": {"As": 26, "Ge": 34, "Se": 31, "Te": 9}, "density_g_per_cm3": 4.884, "youngs_modulus_gpa": 28.336, "mean_coordination": 2.88, "mean_bond_length_angstrom": 2.477, "formation_energy_ev_per_atom": -0.032, "static_dielectric_constant": 18.035, "refractive_index": 3.899, "tauc_gap_ev": 0.777, "bulk_modulus_gpa": 21.276, "shear_modulus_gpa": 11.086, "electronic_dielectric_constant": 12.381, "hse06_gap_between_levels_at_gamma_ev": 0.615, "failures": [], "structure_from_the_learned_potential": {"cubic_cell_side_angstrom": 13.978, "positions_angstrom": {"As": [[8.677, 0.986, 10.541], [9.755, 4.054, 3.514], [2.877, 1.437, 4.328], [3.178, 13.713, 7.507], [12.654, 4.488, 1.928], [11.837, 2.482, 12.272], [3.672, 9.773, 8.86], [1.732, 6.855, 8.548], [9.199, 7.789, 2.038], [2.094, 11.924, 2.258], [4.102, 1.772, 6.432], [11.975, 9.242, 5.216], [13.642, 6.68, 2.408], [0.412, 12.324, 4.123], [1.211, 9.242, 8.892], [3.945, 7.518, 7.689], [8.697, 3.386, 9.996], [12.86, 5.384, 5.954], [8.332, 5.564, 13.142], [0.736, 10.765, 6.137], [3.077, 5.218, 5.613], [5.261, 5.924, 9.126], [7.278, 6.468, 1.221], [0.484, 3.394, 0.617], [0.468, 1.543, 2.231], [8.417, 7.208, 5.965]], "Ge": [[13.178, 0.457, 11.758], [9.655, 9.397, 6.048], [7.776, 7.53, 11.803], [8.306, 2.85, 5.112], [3.1, 11.197, 6.849], [12.29, 10.157, 8.667], [0.734, 0.588, 5.194], [8.152, 0.316, 1.701], [11.964, 0.928, 2.598], [2.02, 3.729, 3.986], [1.706, 1.001, 11.418], [6.846, 12.45, 9.563], [13.547, 3.901, 4.161], [5.072, 1.965, 2.202], [3.059, 7.475, 13.263], [1.152, 10.075, 0.875], [4.952, 12.344, 0.832], [9.725, 6.436, 4.015], [9.644, 10.517, 8.282], [0.628, 8.912, 11.283], [11.166, 3.296, 10.016], [11.059, 6.897, 10.913], [11.394, 11.061, 13.518], [7.9, 10.98, 0.078], [3.685, 3.99, 9.687], [10.581, 0.11, 9.172], [6.518, 11.47, 6.316], [5.406, 7.087, 11.264], [12.071, 6.973, 4.243], [1.146, 13.706, 0.881], [3.572, 0.299, 9.879], [7.629, 4.28, 2.319], [7.527, 9.135, 3.243], [1.05, 6.538, 6.207]], "Se": [[12.577, 1.759, 4.984], [9.758, 11.523, 1.435], [12.158, 12.511, 3.416], [5.144, 2.093, 9.993], [6.991, 10.131, 8.263], [2.809, 8.419, 1.426], [2.923, 0.284, 13.39], [1.324, 10.807, 12.553], [4.092, 9.006, 11.756], [5.928, 13.592, 2.776], [6.839, 12.92, 13.253], [8.986, 7.166, 9.784], [4.597, 10.959, 5.031], [6.089, 3.572, 4.113], [12.104, 12.764, 10.459], [4.599, 5.677, 13.042], [12.897, 13.281, 13.898], [9.94, 12.75, 7.342], [4.535, 12.291, 10.584], [9.815, 1.227, 12.65], [12.147, 9.109, 11.023], [8.296, 11.037, 4.597], [0.924, 6.838, 12.402], [6.139, 9.928, 1.387], [8.638, 9.766, 12.143], [12.081, 8.083, 7.36], [6.32, 13.603, 7.304], [7.09, 2.591, 0.719], [6.387, 7.765, 4.817], [0.77, 0.033, 7.527], [11.807, 1.912, 8.225]], "Te": [[12.577, 5.398, 9.521], [2.26, 3.469, 7.441], [2.687, 4.472, 1.612], [1.651, 3.587, 11.334], [1.607, 8.681, 4.771], [9.0, 0.529, 4.401], [12.695, 9.307, 1.32], [7.76, 3.724, 7.556], [10.886, 6.067, 13.367]]}}, "structure_relaxed_by_dft": {"cubic_cell_side_angstrom": 13.967, "positions_angstrom": {"As": [[8.743, 0.937, 10.567], [9.634, 4.01, 3.395], [2.61, 1.396, 4.356], [3.142, 13.782, 7.6], [12.61, 4.296, 1.908], [11.984, 2.336, 12.373], [3.541, 9.975, 8.749], [1.755, 6.951, 8.422], [9.079, 7.788, 1.931], [2.605, 11.747, 2.082], [4.023, 1.829, 6.413], [11.893, 9.136, 5.264], [13.744, 6.43, 2.38], [0.143, 12.333, 4.098], [1.125, 9.27, 8.932], [3.91, 7.81, 7.496], [8.814, 3.364, 10.145], [12.805, 5.375, 5.938], [8.197, 5.585, 13.104], [0.63, 10.794, 6.055], [3.054, 5.261, 5.584], [5.553, 6.485, 8.679], [7.128, 6.474, 1.209], [0.429, 3.015, 0.707], [0.303, 1.299, 2.416], [8.279, 7.123, 5.807]], "Ge": [[13.307, 0.301, 11.818], [9.539, 9.319, 6.011], [7.774, 7.625, 11.766], [8.283, 2.97, 5.21], [2.959, 11.366, 6.728], [12.401, 10.039, 8.67], [0.54, 0.463, 5.4], [7.9, 0.382, 1.368], [11.471, 0.783, 3.101], [1.955, 3.762, 3.98], [1.798, 0.903, 11.45], [6.99, 12.416, 9.547], [13.475, 3.874, 4.137], [4.852, 2.036, 2.319], [3.185, 7.361, 13.097], [1.431, 10.018, 0.847], [4.599, 12.349, 0.435], [9.686, 6.396, 3.875], [9.588, 10.403, 8.324], [0.646, 8.83, 11.31], [11.28, 3.246, 10.183], [11.11, 6.834, 10.958], [11.607, 11.018, 13.645], [8.001, 11.1, 0.043], [3.81, 4.234, 9.834], [10.646, 0.039, 9.195], [6.48, 11.511, 6.318], [5.496, 7.235, 10.94], [12.074, 6.901, 4.142], [1.338, 13.569, 1.1], [3.736, 0.302, 9.976], [7.463, 4.251, 2.3], [7.409, 9.179, 3.12], [0.988, 6.586, 6.103]], "Se": [[12.473, 1.774, 5.244], [9.858, 11.486, 1.463], [11.746, 12.48, 4.068], [5.202, 2.138, 9.88], [6.888, 10.077, 8.227], [2.913, 8.144, 1.336], [2.99, 0.579, 13.582], [1.409, 10.727, 12.5], [4.126, 9.041, 11.689], [5.67, 13.569, 2.429], [7.258, 13.137, 13.107], [9.074, 7.159, 9.802], [4.552, 11.18, 4.975], [6.015, 3.625, 4.184], [12.199, 12.662, 10.447], [4.688, 5.58, 12.639], [13.1, 13.196, 0.009], [9.978, 12.644, 7.37], [4.771, 12.325, 10.725], [9.933, 1.059, 12.679], [12.154, 9.048, 11.1], [8.282, 10.995, 4.587], [1.016, 6.711, 12.294], [6.135, 10.06, 1.245], [8.628, 9.853, 12.052], [12.013, 7.957, 7.402], [6.36, 13.632, 7.358], [6.734, 2.675, 0.607], [6.269, 7.804, 4.702], [0.773, 0.172, 7.798], [11.84, 1.896, 8.318]], "Te": [[12.732, 5.34, 9.669], [2.314, 3.533, 7.477], [2.671, 4.228, 1.5], [1.518, 3.424, 11.249], [1.408, 8.703, 4.579], [8.818, 0.614, 4.544], [12.941, 9.599, 1.554], [8.242, 4.08, 7.661], [10.788, 5.934, 13.38]]}}, "run_times": ["melt and quench on a learned NEP in LAMMPS, and an anneal on PET-MAD-S 1.6, 6 runs (100 atoms): 1,273 to 1,375 s each on 4 vCPUs (AMD EPYC, Intel Xeon).", "r²SCAN+rVV10 relaxation in VASP, 6 runs (100 atoms): 599 to 1,976 s each on 16 vCPUs (AMD EPYC).", "r²SCAN response to a field in VASP, 4 runs (100 atoms): 1,107 to 2,864 s each on 16 vCPUs (AMD EPYC, Intel Xeon).", "r²SCAN+rVV10 force constants in VASP, 4 runs (100 atoms): 442 to 902 s each on 16 vCPUs (AMD EPYC, Intel Xeon).", "r²SCAN+rVV10 elastic constants in VASP, 6 runs (100 atoms): 671 to 1,324 s each on 16 vCPUs (AMD EPYC, Intel Xeon).", "HSE06 levels in VASP, 4 runs (100 atoms): 121 to 235 s each on 16 vCPUs (AMD EPYC, Intel Xeon).", "r²SCAN optical spectrum in VASP, 4 runs (100 atoms): 538 to 773 s each on 16 vCPUs (AMD EPYC)."]}